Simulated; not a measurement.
{"formula": "GeP3", "space_group": "Pmm2", "property": "electric field gradients and quadrupole couplings", "method": {"name": "r²SCAN", "program": "dft", "known_error": "In our tests on 74 crystals, 83 quadrupole couplings of various elements lay typically 10% from the measured ones, and within 25% four times in five, though small ones can be far off."}, "notes": ["The gradients are for atoms at rest. Vzz is the tensor's principal value of largest size. A coupling is the size of eQVzz/h, for the isotope's tabulated quadrupole moment Q (Stone, IAEA, INDC(NDS)-0833, 2021). A site's number counts its element's sites in the structure's order."], "caution": "Some of these results are doubtful; see the notes after them.", "values": {"sites": {"Ge": {"Vzz_1e21_V_per_m2": 5.31, "asymmetry": 0.19, "Vzz_axis": "along b", "isotope": "73Ge", "quadrupole_coupling_size_MHz": 25.2, "highest_NQR_line_MHz": 4.18}, "P1": {"Vzz_1e21_V_per_m2": 3.58, "asymmetry": 0.16}, "P2": {"Vzz_1e21_V_per_m2": 6.89, "asymmetry": 0.09}, "P3": {"Vzz_1e21_V_per_m2": 2.89, "asymmetry": 0.68}}}, "structure": {"cell": {"a": 3.574, "b": 4.899, "c": 3.927}, "sites": [["Ge", "1a", 0, 0, 0], ["P", "1b", 0, 0.5, 0.1419], ["P", "1c", 0.5, 0, 0.5965], ["P", "1d", 0.5, 0.5, 0.5046]], "relaxed_in": "r²SCAN", "starting_structure": "a calculated one from the Alexandria database"}, "ground_state": {"method": "r²SCAN", "program": "dft", "energy_above_hull_meV_per_atom": 132, "magnetic_order": "none"}, "notes_on_the_results": {"notes": ["By Löwdin's projections, Ge's p orbital along the axis of Vzz holds 0.77 electrons, and the two across it 0.83 each on average. These counts move charge from anions to cations, so they compare only between sites with like neighbours, and to about 0.03 electron. In our tests an imbalance of under 0.2 electron followed the gradient poorly.", "At P1, P2 and P3, a coarser mesh of k-points may change the gradient by up to a quarter, or by 0.04 × 10²¹ V/m² where it is small.", "The remaining notes are on the crystal's structure and ground state.", "Another structure of this formula, a measured one (COD 1527464) in space group R-3m, lies 90 meV per atom below the crystal."]}, "run_times": {"this_property": ["r²SCAN single point with electric field gradients, 2 runs (4 atoms): 10 s (5,712 k-points) and 25 s (14,080 k-points) on 16 vCPUs (Intel Xeon).", "r²SCAN single point (4 atoms, 3,080 k-points): 34 s on 4 vCPUs (Intel Xeon).", "Together these used 12 vCPU-minutes."]}}